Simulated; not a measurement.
{"formula": "La3RhPdPtSn3", "space_group": "P-6", "property": "plasma frequency and Fermi velocity", "method": {"name": "r²SCAN", "program": "The DFT code and BoltzTraP2 26.3.1", "known_error": "In our tests on 28 metals, its plasma frequencies missed the measured ones by 13% in the median and were mostly too high, most of all in the magnets Fe and FeSn, at 1.7 and 2.6 times the measured."}, "notes": ["BoltzTraP2 interpolated the bands from 126 irreducible k-points. The sums over the Fermi surface are at 300 K, without spin–orbit coupling. The plasma frequency is Drude's, unscreened. All electrons are taken to have one mean free path λ, which isn't calculated. Correlations that make electrons heavier are left out."], "values": {"plasma_frequency_eV": 2.69, "rms_fermi_velocity_1e5_m_per_s": 4.67, "resistivity_times_mean_free_path_1e-16_ohm_m2": 33.2, "lowest_plasma_frequency_eV": 2.3, "highest_plasma_frequency_eV": 3.33, "resistivity_times_mean_free_path_along_best_axis_1e-16_ohm_m2": 21.6, "resistivity_times_mean_free_path_along_worst_axis_1e-16_ohm_m2": 45.1}, "structure": {"cell": {"a": 7.665, "c": 4.186}, "sites": [["La", "3j", 0.4159, 0.0034, 0], ["Rh", "1a", 0, 0, 0], ["Pd", "1d", "1/3", "2/3", 0.5], ["Pt", "1f", "2/3", "1/3", 0.5], ["Sn", "3k", 0.0029, 0.7586, 0.5]], "relaxed_in": "r²SCAN", "starting_structure": "a calculated one from the Open Quantum Materials Database"}, "ground_state": {"method": "r²SCAN", "program": "dft", "energy_above_hull_meV_per_atom": 0, "magnetic_order": "none"}, "notes_on_the_results": {"notes": ["The plasma frequency is 2.30 eV in the ab plane and 3.33 along c, with a root mean square of 2.69. On their own k-mesh, these sums have 0.30 states per eV and atom at the Fermi level.", "The resistivity times λ is 45.1 × 10⁻¹⁶ Ω m² in the ab plane and 21.6 along c, with a harmonic mean of 33.2."]}, "run_times": {"this_property": ["r²SCAN single point with band energies (9 atoms, 250 k-points, bands at 48 k-points): 29 s on 4 vCPUs (AMD EPYC).", "r²SCAN single point with band energies, 2 runs (9 atoms, 250 k-points): 15 s (bands at 126 k-points) and 41 s (bands at 320 k-points) on 16 vCPUs (AMD EPYC).", "BoltzTraP2, band interpolation and Boltzmann transport, 2 runs (9 atoms, 5 bands): 4 s (126 irreducible k-points) and 5 s (48 irreducible k-points) on 4 vCPUs (Intel Xeon).", "Together these used 17 vCPU-minutes."]}}